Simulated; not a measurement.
{"step": "MoCl* → Mo* + Cl*", "covered_by": "B*, 26 in the cell, or 23.2 a nm²", "face": "Mo(110)", "about": "Part of a network of reactions for the thermal atomic layer deposition of Mo on itself. The slab was cut from the crystal at rev-vdW-DF2's lattice (a = 3.149 Å), and is 6.7 Å thick, with its lowest 50% of atoms held. In rev-vdW-DF2's tests of this slab with Cl, CO and an adatom, a finer k-mesh than the energies' moved an energy of adsorption by up to 0.03 eV (1.5%), a wider cell (where the site was the same) by 0.02 eV (0.8%), and more held layers by 0.02 eV (0.9%), where the percentages are of those energies' mean size. ", "method": "Plane-wave PAW DFT in our DFT code. rev-vdW-DF2 made the structures and vibrations, from starts that learned potentials proposed, and r²SCAN+rVV10, optB88-vdW and RPBE are single points on those structures. optB88-vdW is close kin to rev-vdW-DF2, so their agreement shows little. RPBE has no dispersion, so it binds large fragments too weakly, to the slab and to each other. A star marks what is adsorbed. Energies are electronic, with no zero-point energy unless they say so. PET-MAD ran with D3 dispersion. The slab is Mo64, with its lowest 32 atoms held, in a cell of 1.12 nm² by 25 Å, with a dipole correction. Its k-mesh is 2×2 shifted for structures and 3×3 for energies, which are extrapolated from a Gaussian smearing of 0.2 eV. Each energy had a search for lower electronic states. rev-vdW-DF2's also tested for a magnet, and the other methods have spin only where it found one. In a bond or a structure the slab's atoms are marked (s) and the layer's (l), and z is from the slab's highest atom under the layer alone. Atoms count as bonded within 1.22 times the sum of their covalent radii plus 0.1 Å, and hollows of different stacking aren't told apart. Wavenumbers are with the slab held still, so by the reduced mass the stretch of a bond to one of its atoms is too low, by up to about half where that atom is much the lighter. The layer is held still too, so the stretch of a heavy atom's bond to one of its light atoms can be several times too low. The layer serves as the surface. Its atoms stay near their places in the lowest arrangement found in which all touch the slab, and none of the slab's moves by over about 1.8 Å. Each energy is taken against that layer alone. Whatever the equation names is added to the whole layer. Whether such a layer would form, or last at a process's temperature, isn't tested here. Each reactant and product is at its lowest found, in a cell of its own with the whole layer.", "the_layer_alone_in_rev-vdW-DF2": {"copies_by_their_bonds": {"B to 3 Mo": 22, "B to 4 Mo": 4}, "contacts_of_bonding_length_between_copies": {"B–B": 40}}, "search": "The learned potential PET-MAD began 18 scans and 40 guesses with the bonds half made, and refined the lowest. DFT tried 2 of its lowest paths, and a lower one may exist. Moves between sites are taken to be faster than the step.", "known_errors": ["Against 15 barriers of small molecules on Ru, Rh, Ir and NiAl, derived from measurements (three are those of functionals that match molecular beams, one of them RPBE), the mean absolute error was 0.41 eV (46% of the mean size) in rev-vdW-DF2, 0.50 (55%) in r²SCAN+rVV10, 0.35 (39%) in optB88-vdW and 0.16 (18%) in RPBE. On average rev-vdW-DF2 put the 7 from the gas 0.56 eV (77%) too low, the 5 splittings on the surface 0.29 eV (31%) too low and the 3 recombinations 0.28 eV (22%) too high. In rev-vdW-DF2, 29 differences between them of over 0.2 eV (0.87 on average) were 58% off, and 86% had the right sign. So rev-vdW-DF2 missed our pass mark (0.2 eV and 25%, with differences under 50% off and 85% right in sign). RPBE met it. Trends between faces are barely tested. No measured case had a halogen, a precursor or a large ligand, or was on Mo or a silicide.", "In all 26 whole reactions that were checked against tabulated enthalpies (of metal halides, carbonyls and RuO₄), all four methods put the way from the gaseous precursor to the film too far uphill, by a mean 1.6 to 1.9 eV a molecule (47% to 57% of the mean size). Their spread doesn't show this error, and how it's shared among the steps is unknown.", "That check is of clean faces. Among spectators only two values were checked, water's binding among O on Ru and CO's barrier to burning among O on Rh (with 0.44 of a layer, against the measured 0.5), and the mean absolute error was 0.18 eV (20% of the mean size) in rev-vdW-DF2, 0.33 (37%) in r²SCAN+rVV10, 0.18 (21%) in optB88-vdW and 0.27 (30%) in RPBE. These are too few for a pass.", "A lower arrangement may exist. A fragment that is no step's reactant has seldom had such a start.", "Of 161 random states and tops on covered faces, a search twice as long from another seed found one lower by over 0.1 eV for 29 (18%), by 1.12 eV at most, and only a higher one for 25. It found one for 1 of the 2 that had none.", "In 14 random cases with no spin in the narrower cells, VASP's r²SCAN+rVV10 gave the saddles' heights over their two ends within 0.008 eV of this program's on average (1.0% of their mean size), and 0.04 eV at worst."], "outcome": "The top is a saddle that was converged on DFT's forces, with a negative curvature along its mode. DFT relaxations from its two sides gave the structures before and after it. Those could stop at 0.05 eV/Å, so either may be a shelf and no true minimum.", "top_above_the_reactants_eV": {"covered": {"rev-vdW-DF2": 1.87, "r²SCAN+rVV10": 2.02, "optB88-vdW": 1.9, "RPBE": 2.11, "range": "0.24 eV, 12% of their mean size (0.15 eV without RPBE)"}, "clean": {"rev-vdW-DF2": 0.09, "r²SCAN+rVV10": 0.08, "optB88-vdW": 0.09, "RPBE": 0.14}}, "top_above_the_products_eV": {"covered": {"rev-vdW-DF2": 0.48, "r²SCAN+rVV10": 0.51, "optB88-vdW": 0.46, "RPBE": 0.52, "range": "0.06 eV, 12% of their mean size (0.05 eV without RPBE)"}, "clean": {"rev-vdW-DF2": 0.39, "r²SCAN+rVV10": 0.4, "optB88-vdW": 0.37, "RPBE": 0.33}}, "reaction_energy_eV": {"covered": {"rev-vdW-DF2": 1.39, "r²SCAN+rVV10": 1.52, "optB88-vdW": 1.43, "RPBE": 1.58, "range": "0.19 eV, 13% of their mean size (0.13 eV without RPBE)", "signs": "agree"}, "clean": {"rev-vdW-DF2": -0.3, "r²SCAN+rVV10": -0.32, "optB88-vdW": -0.28, "RPBE": -0.19}}, "rise_of_the_top_from_the_clean_face_eV": {"rev-vdW-DF2": -0.48, "r²SCAN+rVV10": -0.48, "optB88-vdW": -0.31, "RPBE": -0.59, "range": "0.28 eV, 60% of their mean size (0.17 eV without RPBE)", "signs": "agree"}, "rates": {"about": "By transition-state theory, at kT/h over the highest in free energy of the top and the two sides, with no tunnelling, diffusion or count of equivalent paths. Where two fragments meet, a constant is per site, and is to be multiplied by both coverages. The adsorbate's atoms vibrate harmonically on a rigid slab, with imaginary modes and those under 50 cm⁻¹ raised to that, which understates the entropy of what is loosely bound. They leave out the layer's own vibrations and the entropy of its arrangements.", "°C": [200, 300, 400], "forward": {"rev-vdW-DF2_zero_point_change_to_the_top_eV": -0.01, "rev-vdW-DF2_prefactor_over_the_top_at_300_°C_per_s": "1.1e+12", "log10_rate_constant_per_s": {"rev-vdW-DF2": [-7.8, -4.3, -1.9], "r²SCAN+rVV10": [-9.4, -5.7, -3.0], "optB88-vdW": [-8.1, -4.5, -2.1], "RPBE": [-10.3, -6.4, -3.7], "range": [2.5, 2.1, 1.8], "range_without_RPBE": [1.6, 1.4, 1.1]}}, "backward": {"rev-vdW-DF2_zero_point_change_to_the_top_eV": -0.02, "rev-vdW-DF2_prefactor_over_the_top_at_300_°C_per_s": "4.1e+12", "log10_rate_constant_per_s": {"rev-vdW-DF2": [7.6, 8.5, 9.1], "r²SCAN+rVV10": [7.4, 8.3, 9.0], "optB88-vdW": [7.8, 8.7, 9.3], "RPBE": [7.2, 8.2, 8.8], "range": [0.6, 0.5, 0.5], "range_without_RPBE": [0.4, 0.4, 0.3]}}}, "in_rev-vdW-DF2": {"apart": {"MoCl*": "Mo to 6 B and 1 Mo", "Mo*": "Mo to 6 B and 1 Mo", "Cl*": "Cl to 1 B"}, "along_the_path": {"before": {"eV_against_the_top_on_the_structures_mesh": -1.76, "parting_Mo1–Cl2_Å": 2.24, "bonded": "Mo to 6 B and 1 Mo"}, "top": {"eV_against_the_top_on_the_structures_mesh": 0.0, "parting_Mo1–Cl2_Å": 2.73, "bonded": "Mo to 6 B and 1 Mo; Cl to 1 B"}, "after": {"eV_against_the_top_on_the_structures_mesh": -0.04, "parting_Mo1–Cl2_Å": 3.29, "bonded": "Mo to 6 B and 1 Mo; Cl to 1 B"}}, "at_the_top": {"bonds_to_the_slab_Å": {"Mo1–B(l)": [2.13, 2.14, 2.18, 2.21, 2.27, 2.32], "Mo1–Mo(s)": [2.92], "Cl2–B(l)": [2.15]}, "own_bonds_Å": {"Mo1–Cl2": 2.73}, "bader_charge_e": 0.41, "bader_charges_e": {"Mo1": 0.89, "Cl2": -0.48}, "work_function_eV": {"the_layer_alone": 5.95, "with_it": 5.07}, "wavenumbers_cm-1": "59i 116 182 209 215 285", "structure_Å": "Mo1 0.00 0.00 2.85; Cl2 2.34 1.12 3.69; Mo(s) -0.20 -0.10 -0.06; B(l) -1.60 0.93 1.66; B(l) 1.28 -1.12 1.57; B(l) 0.03 1.77 1.58; B(l) 1.40 0.71 1.40; B(l) -1.80 -0.87 1.68; B(l) -0.38 -1.88 1.65; B(l) 3.07 1.45 1.71"}}, "run_times": ["a search for a fragment's layers with the learned potential PET-MAD (90 atoms): 1,291 s on 16 vCPUs (AMD EPYC).", "anneals by molecular dynamics, and relaxations with a learned potential, and not DFT (90 atoms): 108 s on one shared H100.", "relaxations with a learned potential, and not DFT (90 atoms): 1 s on one shared H100.", "rev-vdW-DF2 relaxation of a slab in our DFT code, 5 runs (90 atoms): 45 to 67 s each on 16 vCPUs (AMD EPYC).", "rev-vdW-DF2 single point on a slab in our DFT code, with a search for lower electronic states, 4 runs (90 to 92 atoms): 34 to 781 s each on 16 vCPUs (AMD EPYC, Intel Xeon).", "a search for a fragment's poses with the learned potential PET-MAD (92 atoms): 135 s on 16 vCPUs (Intel Xeon).", "a search for a step's saddles with the learned potential PET-MAD (92 atoms): 760 s on 16 vCPUs (AMD EPYC).", "rev-vdW-DF2 search for a saddle and its ends in our DFT code, with the learned potential PET-MAD choosing the steps (92 atoms): 1,349 s on 16 vCPUs (Intel Xeon).", "r²SCAN+rVV10 single point on a slab in our DFT code, with a search for lower electronic states, 2 runs (90 to 92 atoms): 171 to 268 s each on 16 vCPUs (AMD EPYC, Intel Xeon).", "optB88-vdW single point on a slab in our DFT code, with a search for lower electronic states, 2 runs (90 to 92 atoms): 79 to 218 s each on 16 vCPUs (Intel Xeon).", "RPBE single point on a slab in our DFT code, with a search for lower electronic states, 2 runs (90 to 92 atoms): 53 to 146 s each on 16 vCPUs (AMD EPYC, Intel Xeon).", "rev-vdW-DF2 force constants of an adsorbate by finite differences in our DFT code (92 atoms): 226 s on 16 vCPUs (AMD EPYC)."]}